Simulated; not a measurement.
{"formula": "Mg2SiS4", "space_group": "Pnma", "property": "point defect", "of": {"defect": "S vacancy", "site": ["S", "8d", 0.1661, 0.5242, 0.2533]}, "method": {"name": "HSE06 supercell at one k-point, with the atoms held where r²SCAN left them after a search in PBEsol, and corrected for its size", "program": "VASP 6.6.1, with our DFT code for the band gap and the permittivities, and pydefect 0.10.1 for the correction", "known_error": "Seven anion vacancies' levels were 0.5 eV from measured ones on average."}, "notes": ["The remaining notes are on the crystal's structure and ground state.", "The gap in r²SCAN is typically 20 to 30% too narrow, by our tests."], "caution": "Some of these results are doubtful; see the notes after them.", "values": {"host_band_gap_eV": 4.03, "stable_charges": [2, 1, 0], "further_charges_may_be_stable": true, "transition_levels": [{"charges": "+2/+1", "above_valence_band_eV": 1.43, "below_conduction_band_eV": 2.6}, {"charges": "+1/0", "above_valence_band_eV": 1.67, "below_conduction_band_eV": 2.36}]}, "structure": {"cell": {"a": 12.722, "b": 7.434, "c": 5.926}, "sites": [["Mg", "4a", 0, 0, 0], ["Mg", "4c", 0.2312, 0.25, 0.4927], ["Si", "4c", 0.4105, 0.25, 0.9059], ["S", "4c", 0.065, 0.25, 0.739], ["S", "4c", 0.4078, 0.25, 0.2611], ["S", "8d", 0.1661, 0.5242, 0.2533]], "relaxed_in": "r²SCAN", "starting_structure": "a calculated one from the Materials Project"}, "ground_state": {"method": "r²SCAN", "program": "our DFT code", "energy_above_hull_meV_per_atom": 0, "magnetic_order": "none"}, "notes_on_the_results": {"notes": ["Charges from +2 to −2 were calculated, in a supercell of 56 atoms whose images lie 9.5 Å apart. There, at one mean-value k-point, away from Γ, VASP relaxed 15 defect structures with PBEsol, and then, with r²SCAN, the best at each charge that the defect held. A relaxation stops, often at its first step in the second functional, once it is predicted to gain under 4 meV more in the first or 8 meV in the second, and that gain is counted. One that runs out of steps may have up to 50 meV left. The size correction (after Kumagai and Oba) uses a static permittivity of 8.5 to 9.5 by axis. Of three sites it is on the one that is lowest at a charge of +2, by 0.14 and 0.25 eV in PBEsol. Its other charges were started only there, and on another site its levels may differ.", "VASP then ran HSE06 on five of the defect's structures and on the perfect cell, with the atoms held. Those are the states that were stable in r²SCAN or might become so, and the hybrid hasn't tested any other charge. The valence-band top is the perfect cell's highest level, moved by r²SCAN's step from its k-point to the true top, and the gap of 4.0 eV is HSE06's by our DFT code.", "As the Fermi level rises through the gap, the defect's charge goes from +2 to +1, then 0. (+2/+1) lies 1.43 eV above the valence-band top and 2.60 eV below the conduction-band bottom. (+1/0) lies 1.67 eV above the valence-band top and 2.36 eV below the conduction-band bottom. No negative state was found to be stable in the gap (though the crossing (0/−2) lies only 0.05 eV inside the conduction band).", "Counting from the valence-band top, the study from r²SCAN's energies, in the same gap, has (+2/+1) at 1.38 eV; (+1/0) at 1.73 eV.", "At a charge of +2, its nearest Si (at first 2.14 Å away) moves about 0.6 Å outwards, and its nearest Mg (at first 2.60 Å away) moves about 0.3 Å outwards. At a charge of +1, with one unpaired electron and 49% of the atoms' spin on one Si, its nearest Si (at first 2.14 Å away) moves by under 0.05 Å on average, and its nearest Mg (at first 2.60 Å away) moves about 0.25 Å outwards. At a charge of 0, its nearest Si (at first 2.14 Å away) moves about 0.4 Å inwards, and its nearest Mg (at first 2.60 Å away) moves about 0.15 Å outwards.", "The study in r²SCAN has these doubts, which the hybrid hasn't tested. With the Fermi level at the conduction-band bottom, Si on S's site and a distant vacancy of Si together cost 1.0 eV less, so there this vacancy may turn into such a pair.", "HSE06 often makes so wide a gap too narrow, by a few tenths of an eV or, in the widest, by over 2 eV, so levels may lie further from one edge or both than is given, and one just inside the true gap may be missed."]}, "run_times": {"this_property": ["Our DFT code, r²SCAN single point (28 atoms, 16 k-points): 14 s on 4 vCPUs (AMD EPYC).", "Our DFT code, HSE06 single point (28 atoms, 18 k-points): 57 s on 32 vCPUs (AMD EPYC).", "Our DFT code, r²SCAN single point with band energies (28 atoms, 40 k-points, bands at 4 k-points): 11 s on 16 vCPUs (AMD EPYC).", "Our DFT code, r²SCAN DFPT Γ-point phonons, permittivity and Born charges with their ground state (28 atoms, 16 k-points, further k-points of its own for the field's response): 87 s on 16 vCPUs (AMD EPYC).", "pydefect, finite-size charge corrections, 20 runs: 2 to 3 s each on 4 vCPUs, summing to 50 s.", "Its runs, timed or not, include those on the perfect crystal, and the semilocal search for the defect's structures."]}}